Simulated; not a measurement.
{"formula": "RbVSe2", "space_group": "Fddd", "property": "infrared spectrum", "method": {"name": "r²SCAN+rVV10, from the harmonic vibrations at Γ and the Born charges, with those charges from Berry phases, and with the electronic permittivity in HSE06", "program": "dft", "known_error": "In our tests of r²SCAN on 200 measured infrared and Raman lines of 41 crystals, half of the frequencies were within 1.6% and nine in ten within 7%, soft ones worst, but no intensity was compared with a measurement; none of those tests was on a magnet."}, "notes": ["In our tests HSE06's electronic permittivity was 5% below the measured one in MnO, and 7 to 25% below PBEsol+U's in four oxides.", "By symmetry, the optical modes are 4Ag + 6B1g + 7B2g + 7B3g, seen in Raman spectra alone; 5B1u + 6B2u + 6B3u, seen in infrared spectra alone; and 4Au, seen in neither.", "Only a few kinds of bond are examined in naming a mode's motion, so it may also stretch others.", "The magnetic order has less symmetry than the atoms, and the modes are averaged over its domains, so any splitting that it causes is left out.", "The lines are at their harmonic, transverse frequencies. Stability away from Γ wasn't calculated. Intensities are areas, averaged over directions and for a mole of the formula as it's written. A relative one has the largest as 100, and is null where symmetry forbids the line. Brackets give the direction of the field that is absorbed. Only the main shares of the kinetic energy are given.", "The remaining notes are on the crystal's structure and ground state.", "Without a U, the gap in r²SCAN+rVV10 of a compound with moments on an open d shell can be several times too narrow.", "r²SCAN+rVV10 can choose the wrong magnetic order, or give one to a crystal that really has none."], "caution": "Some of these results are doubtful; see the notes after them.", "structure": {"origin_choice": 2, "cell": {"a": 5.937, "b": 13.489, "c": 24.203}, "sites": [["Rb", "16g", 0.125, 0.125, 0.3023], ["V", "8a", 0.125, 0.125, 0.125], ["V", "8b", 0.125, 0.125, 0.625], ["Se", "32h", 0.1211, 0.2756, 0.429]], "relaxed_in": "r²SCAN+rVV10", "starting_structure": "a calculated one from the Materials Project"}, "values": {"infrared_active_lines": 17, "strongest_line_cm-1": 292, "its_intensity_km_per_mol": 107, "total_intensity_km_per_mol": 387, "highest_polar_longitudinal_frequency_cm-1": 345, "lines": [{"frequency_cm-1": 24, "symmetry": "B3g", "relative_intensity": null, "raman_active": true, "kinetic_energy": "Se 55%, Rb 28%, V 17%"}, {"frequency_cm-1": 26, "symmetry": "B2g", "relative_intensity": null, "raman_active": true, "kinetic_energy": "Se 62%, V 21%, Rb 17%"}, {"frequency_cm-1": 41, "symmetry": "B3g", "relative_intensity": null, "raman_active": true, "kinetic_energy": "Se 81%, Rb 16%"}, {"frequency_cm-1": 42, "symmetry": "B3u (∥ a)", "relative_intensity": 0, "raman_active": false, "kinetic_energy": "Se 95%"}, {"frequency_cm-1": 57, "symmetry": "B1g", "relative_intensity": null, "raman_active": true, "kinetic_energy": "Se 71%, V 29%"}, {"frequency_cm-1": 59, "symmetry": "B2u (∥ b)", "relative_intensity": 1, "raman_active": false, "kinetic_energy": "Rb 93%"}, {"frequency_cm-1": 60, "symmetry": "B3u (∥ a)", "relative_intensity": 1, "raman_active": false, "kinetic_energy": "Rb 99%"}, {"frequency_cm-1": 61, "symmetry": "B2g", "relative_intensity": null, "raman_active": true, "kinetic_energy": "Rb 97%"}, {"frequency_cm-1": 64, "symmetry": "Ag", "relative_intensity": null, "raman_active": true, "kinetic_energy": "Rb 71%, Se 29%"}, {"frequency_cm-1": 68, "symmetry": "B3g", "relative_intensity": null, "raman_active": true, "kinetic_energy": "Rb 69%, Se 26%"}, {"frequency_cm-1": 69, "symmetry": "B1g", "relative_intensity": null, "raman_active": true, "kinetic_energy": "Rb 100%"}, {"frequency_cm-1": 72, "symmetry": "B3u (∥ a)", "relative_intensity": 19, "raman_active": false, "kinetic_energy": "Rb 68%, Se 25%"}, {"frequency_cm-1": 72, "symmetry": "B2u (∥ b)", "relative_intensity": 32, "raman_active": false, "kinetic_energy": "Rb 71%, Se 22%"}, {"frequency_cm-1": 72, "symmetry": "B3g", "relative_intensity": null, "raman_active": true, "kinetic_energy": "Rb 87%"}, {"frequency_cm-1": 74, "symmetry": "B2g", "relative_intensity": null, "raman_active": true, "kinetic_energy": "Rb 79%, Se 19%"}, {"frequency_cm-1": 74, "symmetry": "B1u (∥ c)", "relative_intensity": 23, "raman_active": false, "kinetic_energy": "Rb 65%, Se 23%"}, {"frequency_cm-1": 78, "symmetry": "Au", "relative_intensity": null, "raman_active": false, "kinetic_energy": "Rb 75%, Se 25%"}, {"frequency_cm-1": 86, "symmetry": "B1u (∥ c)", "relative_intensity": 1, "raman_active": false, "kinetic_energy": "Se 77%, V 20%"}, {"frequency_cm-1": 87, "symmetry": "B1g", "relative_intensity": null, "raman_active": true, "kinetic_energy": "Se 82%, V 18%"}, {"frequency_cm-1": 88, "symmetry": "Au", "relative_intensity": null, "raman_active": false, "kinetic_energy": "Se 76%, Rb 24%"}, {"frequency_cm-1": 94, "symmetry": "Ag", "relative_intensity": null, "raman_active": true, "kinetic_energy": "Se 71%, Rb 29%"}, {"frequency_cm-1": 95, "symmetry": "B2g", "relative_intensity": null, "raman_active": true, "kinetic_energy": "Se 75%, V 21%"}, {"frequency_cm-1": 96, "symmetry": "B2u (∥ b)", "relative_intensity": 0, "raman_active": false, "kinetic_energy": "Se 73%, V 22%"}, {"frequency_cm-1": 98, "symmetry": "B2u (∥ b)", "relative_intensity": 0, "raman_active": false, "kinetic_energy": "Se 90%"}, {"frequency_cm-1": 102, "symmetry": "B1g", "relative_intensity": null, "raman_active": true, "kinetic_energy": "Se 87%"}, {"frequency_cm-1": 102, "symmetry": "B1u (∥ c)", "relative_intensity": 0, "raman_active": false, "kinetic_energy": "Se 88%"}, {"frequency_cm-1": 108, "symmetry": "B2g", "relative_intensity": null, "raman_active": true, "kinetic_energy": "Se 86%"}, {"frequency_cm-1": 143, "symmetry": "B3u (∥ a)", "relative_intensity": 2, "raman_active": false, "kinetic_energy": "Se 80%, V 20%"}, {"frequency_cm-1": 146, "symmetry": "B3g", "relative_intensity": null, "raman_active": true, "kinetic_energy": "Se 79%, V 21%"}, {"frequency_cm-1": 150, "symmetry": "Au", "relative_intensity": null, "raman_active": false, "kinetic_energy": "Se 100%"}, {"frequency_cm-1": 150, "symmetry": "Ag", "relative_intensity": null, "raman_active": true, "kinetic_energy": "Se 100%"}, {"frequency_cm-1": 214, "symmetry": "Au", "relative_intensity": null, "raman_active": false, "kinetic_energy": "Se 100%"}, {"frequency_cm-1": 217, "symmetry": "Ag", "relative_intensity": null, "raman_active": true, "kinetic_energy": "Se 100%"}, {"frequency_cm-1": 271, "symmetry": "B1u (∥ c)", "relative_intensity": 6, "raman_active": false, "kinetic_energy": "V 75%, Se 25%", "motion": "stretches V–Se"}, {"frequency_cm-1": 273, "symmetry": "B1g", "relative_intensity": null, "raman_active": true, "kinetic_energy": "V 75%, Se 25%", "motion": "stretches V–Se"}, {"frequency_cm-1": 280, "symmetry": "B2u (∥ b)", "relative_intensity": 8, "raman_active": false, "kinetic_energy": "V 76%, Se 23%", "motion": "stretches V–Se"}, {"frequency_cm-1": 280, "symmetry": "B2g", "relative_intensity": null, "raman_active": true, "kinetic_energy": "V 77%, Se 23%", "motion": "stretches V–Se"}, {"frequency_cm-1": 292, "symmetry": "B3u (∥ a)", "relative_intensity": 100, "raman_active": false, "kinetic_energy": "V 74%, Se 25%", "motion": "stretches V–Se"}, {"frequency_cm-1": 293, "symmetry": "B3g", "relative_intensity": null, "raman_active": true, "kinetic_energy": "V 74%, Se 26%", "motion": "stretches V–Se"}, {"frequency_cm-1": 332, "symmetry": "B1u (∥ c)", "relative_intensity": 30, "raman_active": false, "kinetic_energy": "V 67%, Se 33%", "motion": "stretches V–Se"}, {"frequency_cm-1": 334, "symmetry": "B3u (∥ a)", "relative_intensity": 98, "raman_active": false, "kinetic_energy": "V 80%, Se 20%", "motion": "stretches V–Se"}, {"frequency_cm-1": 337, "symmetry": "B1g", "relative_intensity": null, "raman_active": true, "kinetic_energy": "V 65%, Se 35%", "motion": "stretches V–Se"}, {"frequency_cm-1": 338, "symmetry": "B2u (∥ b)", "relative_intensity": 41, "raman_active": false, "kinetic_energy": "V 69%, Se 31%", "motion": "stretches V–Se"}, {"frequency_cm-1": 339, "symmetry": "B3g", "relative_intensity": null, "raman_active": true, "kinetic_energy": "V 79%, Se 21%", "motion": "stretches V–Se"}, {"frequency_cm-1": 340, "symmetry": "B2g", "relative_intensity": null, "raman_active": true, "kinetic_energy": "V 68%, Se 32%", "motion": "stretches V–Se"}]}, "ground_state": {"method": "r²SCAN+rVV10", "program": "dft", "energy_above_hull_meV_per_atom": 64, "magnetic_order": "antiferromagnetic"}, "notes_on_the_results": {"notes": ["For one entry of the Born tensor of the site V2, r²SCAN+rVV10 gives −0.37 e and HSE06 gives 2.62 e. So large a difference is rare in our runs, and either calculation's Born charges may be far off, as may any figure that rests on them.", "The second strongest line, at 334 cm⁻¹, is 98% as strong as the strongest, so a small error could make them change places.", "The Born charges, as means over directions and each element's atoms, are 1.30 for Rb, 1.15 for V and −1.23 for Se. A line's dipole needn't follow from the mean Born charges, since their principal values run from −0.37 to 3.66 for V and from −2.16 to −0.57 for Se.", "The remaining notes are on the crystal's structure and ground state.", "In its magnetic order, a distortion strains the crystal by up to 0.3% and shifts atoms by up to 0.09 Å, which is averaged out in the structure that is given."]}, "run_times": {"this_property": ["r²SCAN+rVV10 finite-difference Γ-point phonons with their ground state (32 atoms, 48 k-points, spin-polarised): 2.1 h on 16 vCPUs (Intel Xeon).", "r²SCAN+rVV10 single point with Berry-phase polarisation, 49 runs (32 atoms, 60 k-points, spin-polarised): 1.8 to 10 min each on 16 vCPUs, summing to 4.7 h.", "HSE06 single point (32 atoms, 12 k-points, spin-polarised): 4.3 min on 16 vCPUs (Intel Xeon).", "HSE06 DFPT permittivity and Born charges with their ground state (32 atoms, 12 k-points, further k-points of its own for the field's response, spin-polarised): 1.7 h on 32 vCPUs (Intel Xeon).", "Together these used 165 vCPU-hours."]}}